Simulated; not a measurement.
{"formula": "Ca5Al2Si3O14", "space_group": "C2/c", "property": "electric field gradients and quadrupole couplings", "method": {"name": "r²SCAN", "program": "dft", "known_error": "In our tests on 74 crystals, 83 quadrupole couplings of various elements lay typically 10% from the measured ones, and within 25% four times in five, though small ones can be far off."}, "notes": ["The gradients are for atoms at rest. Vzz is the tensor's principal value of largest size. A coupling is the size of eQVzz/h, for the isotope's tabulated quadrupole moment Q (Stone, IAEA, INDC(NDS)-0833, 2021). A site's number counts its element's sites in the structure's order.", "The remaining notes are on the crystal's structure and ground state.", "The gap in r²SCAN is typically 20 to 30% too narrow, by our tests."], "caution": "Some of these results are doubtful; see the notes after them.", "structure": {"cell": {"a": 9.044, "b": 5.173, "c": 21.584, "beta": 97.98}, "sites": [["Ca", "4e", 0, 0.1865, 0.25], ["Ca", "8f", 0.096, 0.2501, 0.5403], ["Ca", "8f", 0.2057, 0.2555, 0.861], ["Al", "8f", 0.0518, 0.245, 0.4018], ["Si", "4c", 0.25, 0.25, 0], ["Si", "8f", 0.1428, 0.2622, 0.684], ["O", "8f", 0.0371, 0.0357, 0.6477], ["O", "8f", 0.0626, 0.4652, 0.1605], ["O", "8f", 0.1035, 0.2243, 0.0487], ["O", "8f", 0.135, 0.4726, 0.9485], ["O", "8f", 0.1632, 0.2053, 0.7569], ["O", "8f", 0.1721, 0.0145, 0.4536], ["O", "8f", 0.2, 0.2547, 0.3453]], "relaxed_in": "r²SCAN", "starting_structure": "a calculated one from the Materials Cloud three-dimensional crystals database, as copied in the data set Massive Atomic Diversity"}, "values": {"sites": {"Ca1": {"Vzz_1e21_V_per_m2": -1.89, "asymmetry": 0.9, "isotope": "43Ca", "quadrupole_coupling_size_MHz": 1.87, "highest_NQR_line_MHz": 0.366}, "Ca2": {"Vzz_1e21_V_per_m2": 1.87, "asymmetry": 0.44, "isotope": "43Ca", "quadrupole_coupling_size_MHz": 1.85, "highest_NQR_line_MHz": 0.388}, "Ca3": {"Vzz_1e21_V_per_m2": -4.98, "asymmetry": 0.25, "isotope": "43Ca", "quadrupole_coupling_size_MHz": 4.91, "highest_NQR_line_MHz": 1.05}, "Al": {"Vzz_1e21_V_per_m2": -0.28, "asymmetry": 0.3, "Vzz_axis": "towards a neighbouring O", "isotope": "27Al", "quadrupole_coupling_size_MHz": 0.985, "highest_NQR_line_MHz": 0.291}, "Si1": {"Vzz_1e21_V_per_m2": -1.0, "asymmetry": 0.65}, "Si2": {"Vzz_1e21_V_per_m2": -3.38, "asymmetry": 0.32}, "O1": {"Vzz_1e21_V_per_m2": 5.63, "asymmetry": 0.04, "isotope": "17O", "quadrupole_coupling_size_MHz": 3.49, "highest_NQR_line_MHz": 1.05}, "O2": {"Vzz_1e21_V_per_m2": 5.79, "asymmetry": 0.17, "isotope": "17O", "quadrupole_coupling_size_MHz": 3.58, "highest_NQR_line_MHz": 1.07}, "O3": {"Vzz_1e21_V_per_m2": 6.89, "asymmetry": 0.07, "isotope": "17O", "quadrupole_coupling_size_MHz": 4.27, "highest_NQR_line_MHz": 1.28}, "O4": {"Vzz_1e21_V_per_m2": 7.02, "asymmetry": 0.05, "isotope": "17O", "quadrupole_coupling_size_MHz": 4.35, "highest_NQR_line_MHz": 1.3}, "O5": {"Vzz_1e21_V_per_m2": 4.03, "asymmetry": 0.32, "isotope": "17O", "quadrupole_coupling_size_MHz": 2.49, "highest_NQR_line_MHz": 0.734}, "O6": {"Vzz_1e21_V_per_m2": 6.94, "asymmetry": 0.06, "isotope": "17O", "quadrupole_coupling_size_MHz": 4.3, "highest_NQR_line_MHz": 1.29}, "O7": {"Vzz_1e21_V_per_m2": 5.69, "asymmetry": 0.08, "isotope": "17O", "quadrupole_coupling_size_MHz": 3.52, "highest_NQR_line_MHz": 1.06}}}, "ground_state": {"method": "r²SCAN", "program": "dft", "energy_above_hull_meV_per_atom": 57, "magnetic_order": "none"}, "notes_on_the_results": {"notes": ["By Löwdin's projections, Al's p orbital along the axis of Vzz holds 0.45 electrons, and the two across it 0.45 each on average. These counts move charge from anions to cations, so they compare only between sites with like neighbours, and to about 0.03 electron. In our tests an imbalance of under 0.2 electron followed the gradient poorly.", "Where the asymmetry is near 1, Vzz's sign and axis say little."]}, "run_times": {"this_property": ["r²SCAN single point with electric field gradients (48 atoms, 80 k-points): 17 s on 16 vCPUs (AMD EPYC).", "r²SCAN single point (48 atoms, 80 k-points): 29 s on 16 vCPUs (AMD EPYC).", "Together these used 12 vCPU-minutes."]}}